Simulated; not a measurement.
{"formula": "CuAu4Sn", "space_group": "Pmmm", "property": "Mössbauer parameters", "of": {"nucleus": "119Sn"}, "method": {"name": "r²SCAN", "program": "dft", "known_error": "In our tests its isomer shifts missed 27 measured ones by 0.12 mm/s on average, and its splittings were typically a quarter off, and too large for tin(II)."}, "notes": ["The parameters are for atoms at rest. Velocities are for the γ ray of 23.87 keV. The splitting has the sign of eQVzz, for the excited level's tabulated quadrupole moment Q of −132 mb (Stone, IAEA, INDC(NDS)-0833, 2021).", "The isomer shift is against CaSnO₃ or SnO₂, from the density at the nucleus by a straight line that is fitted to the measured shifts of 27 sites. How well it ranks similar crystals hasn't been tested.", "Spin–orbit coupling is left out, which can move the gradients at and beside Au and Sn. In our tests it moved some heavy elements' by next to nothing, and Bi's in Bi₂Se₃ by over half."], "structure": {"cell": {"a": 3.071, "b": 3.342, "c": 10.455}, "sites": [["Cu", "1a", 0, 0, 0], ["Au", "2q", 0, 0, 0.3068], ["Au", "2t", 0.5, 0.5, 0.1363], ["Sn", "1h", 0.5, 0.5, 0.5]], "relaxed_in": "r²SCAN", "starting_structure": "a calculated one from the Alexandria database"}, "values": {"sites": {"Sn": {"isomer_shift_mm_per_s": 2.81, "quadrupole_splitting_mm_per_s": 0.25, "Vzz_1e21_V_per_m2": -2.95, "asymmetry": 0.14, "Vzz_axis": "along a (towards a neighbouring Sn)"}}}, "ground_state": {"method": "r²SCAN", "program": "dft", "energy_above_hull_meV_per_atom": 89, "magnetic_order": "none"}, "notes_on_the_results": {"notes": ["At Sn, a coarser mesh of k-points changes the quadrupole splitting by 0.02 mm/s.", "By Löwdin's projections, Sn's valence shell holds 1.70 s and 2.62 p electrons, of which the p orbital along the axis of Vzz holds 0.84 electrons, and the two across it 0.89 each on average. These counts move charge from anions to cations, so they compare only between sites with like neighbours, and to about 0.03 electron. In our tests an imbalance of under 0.2 electron followed the gradient poorly. In a few test crystals an s electron was worth about +3.6 mm/s of shift, and a p electron −0.4."]}, "run_times": {"this_property": ["r²SCAN single point with electric field gradients (6 atoms, 3,780 k-points): 22 s on 16 vCPUs (AMD EPYC).", "r²SCAN single point with electric field gradients (6 atoms, 1,680 k-points): 27 s on 4 vCPUs (AMD EPYC).", "r²SCAN single point (6 atoms, 792 k-points): 22 s on 4 vCPUs (AMD EPYC).", "Together these used 9.1 vCPU-minutes."]}}